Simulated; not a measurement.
{"formula": "Rb2LiTlBr5", "space_group": "Cmc2_1", "property": "orbital make-up of the electronic states", "method": {"name": "r²SCAN+rVV10, with Löwdin's projections of the states", "program": "our DFT code", "known_error": "In our tests on 61 crystals, our DFT code and VASP agreed within 0.05 eV on a centre and 1 point on a share nine times in ten, but another choice of orbitals often changes a share by 10 to 60% of itself, and typically moves a centre by 0.1 eV, or by 0.3 for an early metal's d and 0.7 for a metal's p."}, "notes": ["Our DFT code projects the states on free atoms' orbitals, made orthogonal by Löwdin's method, and our own script averages over energy, so counts and shares are approximate.", "A shell's centre is the mean energy of the middle 80% of its filled states, over all its element's atoms, and its marks are the means around their 10% and 90% points. Its count includes its share of the bonds, so a formally empty shell has one too.", "Energies are from the valence-band top, and states are counted down to −17 eV. A shell may have gaps between its marks, so its centre is a mean and needn't be a level. Weight in a distant band can pull a mark far out, and the centre too.", "The shares of the highest filled and the lowest empty state are means over any states that are degenerate with them. Those within 0.3 eV can differ, since a flatter band nearby can outweigh that state.", "The rest of the states lies in shells that aren't named, such as most elements' outer s, or in no orbital, as between the atoms. Most metals' empty p shells aren't projected on, so their neighbours' counts and shares take in part of that weight.", "These states are calculated without spin–orbit coupling, which would split Br 4p, Rb 4p and Tl 6p.", "The remaining notes are on the crystal's structure and ground state.", "A non-collinear magnetic order, of which none was calculated, may be lower.", "r²SCAN+rVV10 can choose the wrong magnetic order, or give one to a crystal that really has none."], "caution": "The crystal's structure or ground state is in some doubt; see the notes after the results.", "values": {"filled_shells": {"Rb 4p": {"electrons_per_atom": 6.0, "centre_eV": -9.98, "lower_mark_eV": -10.0, "upper_mark_eV": -9.9}, "Tl 6s": {"electrons_per_atom": 1.6, "centre_eV": -4.83, "lower_mark_eV": -6.5, "upper_mark_eV": -0.2}, "Tl 6p": {"electrons_per_atom": 1.2, "centre_eV": null, "lower_mark_eV": null, "upper_mark_eV": -2.5}, "Br 4p": {"electrons_per_atom": 5.6, "centre_eV": -2.1, "lower_mark_eV": -3.3, "upper_mark_eV": -1.3}}, "shares_within_0.3_eV_of_the_valence_band_top_percent": {"Br 4p": 63, "Tl 6s": 34, "the rest": 3}, "shares_within_0.3_eV_of_the_conduction_band_bottom_percent": {"Br 4p": 60, "Tl 6s": 37, "the rest": 3}, "shares_of_the_highest_filled_state_percent": {"Br 4p": 64, "Tl 6s": 34, "the rest": 2}, "shares_of_the_lowest_empty_state_percent": {"Br 4p": 59, "Tl 6s": 37, "the rest": 4}}, "structure": {"cell": {"a": 4.629, "b": 19.152, "c": 13.238}, "sites": [["Rb", "4a", 0, 0.1081, 0], ["Rb", "4a", 0, 0.1243, 0.3794], ["Li", "4a", 0, 0.4419, 0.2487], ["Tl", "4a", 0, 0.2096, 0.6718], ["Br", "4a", 0, 0.053, 0.6625], ["Br", "4a", 0, 0.2875, 0.0276], ["Br", "4a", 0, 0.3086, 0.3197], ["Br", "4a", 0, 0.3585, 0.6872], ["Br", "4a", 0, 0.5015, 0.412]], "relaxed_in": "r²SCAN+rVV10", "starting_structure": "a calculated one from the Alexandria database"}, "ground_state": {"method": "r²SCAN+rVV10", "program": "our DFT code", "energy_above_hull_meV_per_atom": 55, "magnetic_order": "antiferromagnetic"}, "notes_on_the_results": {"notes": ["Part of Tl 6p lies far down, among the s bands, which pull its lower mark down to −14.6 eV, and can pull its centre too, which comes out at −5.59 eV, so neither is given as a value.", "The highest energy at which Rb 4p holds most of the states is −9.84 eV, and the next band begins 3.85 eV above that.", "The remaining notes are on the crystal's structure and ground state.", "The ground state's band edges weren't searched for again with spin–orbit coupling, so its gap with that may be too wide.", "In r²SCAN+rVV10, a gap as narrow as this crystal's is often half the real one, or less.", "By the formula's charges, its Tl has a partly filled s shell, so in the real crystal those ions may split into two valences, and have no moments. In our tests the lowest forms of BaBiO₃, SrBiO₃ and BiO₂ had two Bi sites and no moments."]}, "run_times": {"this_property": ["Our DFT code, r²SCAN+rVV10 single point with density of states (36 atoms, 36 k-points, 210-point k-mesh for the density of states, spin-polarised): 27 min on 16 vCPUs (Intel Xeon)."]}}